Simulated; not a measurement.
{"formula": "EuZnGe", "space_group": "P6_3/mmc", "property": "pair of antisites", "of": {"defect": "Ge and Zn on each other's sites", "charge": 0}, "method": {"name": "r²SCAN supercell, relaxed in a fixed cell", "program": "dft", "known_error": "It wasn't checked against measurement; in our tests larger cells changed it by up to 0.52 eV, and may change it by more where the two atoms aren't neighbours or leave their sites."}, "notes": ["Two nearby atoms of unlike elements, from among Eu, Ge and Zn, were exchanged in a ferromagnetic supercell of 48 atoms that repeats every 11.3 Å, and all atoms were relaxed in the fixed cell.", "The remaining notes are on the crystal's structure and ground state.", "r²SCAN puts Eu's filled 4f levels too high, which narrows the gap of a compound of divalent Eu or closes it, and its volume can be 5% too small.", "r²SCAN can choose the wrong magnetic order in a metal."], "values": {"energy_to_exchange_two_nearby_atoms_eV": 0.85}, "structure": {"cell": {"a": 4.279, "c": 8.6}, "sites": [["Eu", "2a", 0, 0, 0], ["Zn", "2c", "1/3", "2/3", 0.25], ["Ge", "2d", "1/3", "2/3", 0.75]], "relaxed_in": "r²SCAN", "starting_structure": "a calculated one from the Materials Project"}, "ground_state": {"method": "r²SCAN", "program": "dft", "energy_above_hull_meV_per_atom": 0, "magnetic_order": "ferromagnetic"}, "notes_on_the_results": {"notes": ["The cheapest pair that stays exchanged is Ge–Zn (2.47 Å), whose exchange takes 0.85 eV.", "The mean distance to the atoms that were nearest to each site goes from 2.47 to 2.45 Å with Zn on Ge's site (2 Zn and 1 Ge) and from 2.47 to 2.50 Å with Ge on Zn's site (1 Zn and 2 Ge).", "It changes the crystal's net moment by +0.16 μB.", "A learned potential (PET-OMat) gave DFT its first guesses, and found no other low minimum by pushing the atoms around this pair, leaving aside any in which it goes back. Also relaxed: Eu–Zn (5.39 Å), 3.15 eV higher; Eu–Ge (5.39 Å), 4.07 eV higher. Part of that comparison is only on the relaxation's coarser k-points. Eu–Zn (3.27 Å) and Eu–Ge (3.27 Å) don't count, since on relaxing one of the two atoms goes back to its own site."]}, "run_times": {"this_property": ["The learned potential PET-OMat, relaxations of a supercell with an antisite pair, 2 runs (48 atoms): 27 s (3 defect positions) and 49 s (2 defect positions) on 16 vCPUs (AMD EPYC).", "r²SCAN relaxation in a fixed cell, 7 runs (48 atoms, 16 k-points, spin-polarised): from 1.7 min (5 steps) to 9.1 min (17 steps) on 16 vCPUs (Intel Xeon), summing to 30 min.", "r²SCAN single point, 6 runs (48 atoms, spin-polarised): from 69 s (16 k-points) to 15 min (5×5×5 k-mesh) on 16 vCPUs (Intel Xeon), summing to 28 min.", "r²SCAN single point, 2 runs (6 atoms, spin-polarised): 23 s (128 k-points) and 68 s (1,000 k-points) on 4 vCPUs (Intel Xeon).", "Together these used 16 vCPU-hours.", "Its runs, timed or not, include those on the perfect crystal."]}}